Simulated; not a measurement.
{"material": "amorphous SiO₂/largely crystalline HfO₂ with an oxide layer of 50% Ce and 50% Gd", "family": "dipole layers between amorphous silica and largely crystalline hafnia", "design": {"dopant": "Ce", "codopant": "Gd", "share": 50}, "added_cations_1e14_per_cm2": {"Ce": 3.63, "Gd": 3.63}, "method": "Learned potentials made this structure. NEP89 quenched the two films, and PET-MAD relaxed them, and then, with every mass set to 25 u, melted the middle of the stack at 5000 K, held it at 3200 K for 4.5 ps, cooled it to 1400 K in 9 ps and then to 100 K, and relaxed it. r²SCAN in VASP at 420 eV (PAW, Γ point, dipole correction) then relaxed it for up to 12 steps, towards 0.12 eV/Å. Atoms tagged 0 stayed where the potentials put them, and those tagged 2 moved as one body. A threshold shift is the vacuum step of a blank, which is the same stack with a layer of HfO₂, less this stack's. The learned potential is poor for open 4f shells, so it melted Y in place of Gd, and only the DFT relaxation tells the two apart. There Gd is trivalent, with its 4f electrons held in the core, so their levels are left out of the gap. Our DFT code has no PAW file of Eu, Gd or Yb with 4f in the core, so VASP calculated these cells. The undoped ones are our DFT code's.", "check_against_measurements": "This method missed its check: for six elements, differences between mean shifts were 0.32 V off, where 0.25 was allowed and predicting no change gives 0.44. That supports a large change's direction, and not its size. The other quantities are unchecked. No measured shift was compared for Ce. Measured with Gd alone, in other stacks: about −0.35 V from a cap of unknown dose, though +0.11 V without the gate's silicon overlayer (Caraveo-Frescas et al., Applied Physics Letters, 2012).", "limits": "There is no silicon channel, gate metal or fixed charge, and the layer was put at the interface by hand. The potentials have no explicit long-range electrostatics. PET-MAD's energies favour large dipoles more than r²SCAN's do, so it probably exaggerates differences between layers. The slab's free faces can set its gap. The melt's height is fixed by an assumed volume for each oxide, which the added thickness mostly repeats.", "note": "This is one small glass. Its step scatters from glass to glass by 0.6 to 1.2 V, depending on the layer, so only the mean of many is a prediction. A state's shares are of its weight inside VASP's PAW spheres, and another division would give other shares.", "zero_of_the_shifts": "The blank only adds HfO₂ to HfO₂, which should shift nothing, yet its vacuum step lies 0.26 ± 0.05 V from that of the stack with no layer, for an unknown cause. So the zero of these shifts is unsure by about that much, and those from the blank were mostly more negative than the measured ones.", "threshold_shift_of_all_cells_V": {"mean": -0.372, "standard_error": 0.061, "cells": 125, "mean_from_the_stack_with_no_layer": -0.116}, "r2SCAN": {"vacuum_step_hafnia_less_silica_eV": -0.771, "slab_gap_eV": 1.107, "highest_filled_state_shares": {"O": 0.93, "Si": 0.0, "Hf": 0.07, "Gd": 0.0, "Ce": 0.0}, "lowest_empty_state_shares": {"O": 0.01, "Si": 0.0, "Hf": 0.0, "Gd": 0.0, "Ce": 0.99}, "threshold_shift_V": -0.519, "largest_force_left_eV_per_angstrom": 0.17, "dopants": {"Ce": {"effective_coordination_number": 4.41, "oxygen_bond_angstrom": 2.201, "share_of_its_oxygens_on_Si": 0.28, "share_of_its_oxygens_on_Hf": 0.72}, "Gd": {"effective_coordination_number": 5.61, "oxygen_bond_angstrom": 2.301, "share_of_its_oxygens_on_Si": 0.45, "share_of_its_oxygens_on_Hf": 0.59}}, "Si_O_Si_bridges": 42, "oxygens_on_one_Si": 12, "O_O_bonds": 0}, "structure_from_the_learned_potentials": {"cell_angstrom": [10.5, 10.5, 29.0], "elements": "O O O Si O Si Si Si Si O O O Si O O Si O O Si O Si O O Si O Si O Si O Si O O O O O Si O O Si O Si O O O O O O Si O O O O O O O Si O Si Si Si Si O Si O O O O O Si O O O O Hf O Hf Hf O O O O O O O O O Hf Hf O O O Hf O Hf O O O O Hf O Hf O O O Hf O Hf Hf O O O O Hf Hf Hf O Hf Hf O Hf O O O Hf Hf Hf O O O Hf O Hf O O O O O O O O Hf O O O Gd O Ce O O O O O O Gd Ce O O Ce O O O Gd O Gd Ce O", "tags": "1010011110010111110000110000100011111101010100100001000111101011010101002212212212222111212111222221221121112122122111121111221212211121211112221111111111111111111111", "positions_angstrom": [[2.427, 7.534, 10.472], [8.64, 5.703, 7.45], [2.1, 9.778, 9.098], [5.654, 4.928, 6.64], [6.681, 10.021, 8.75], [6.102, 1.015, 9.015], [0.796, 2.413, 13.734], [2.866, 6.205, 11.312], [1.52, 4.764, 9.127], [6.353, 4.644, 8.087], [8.553, 8.902, 7.332], [4.372, 0.731, 14.171], [1.719, 0.686, 8.431], [9.432, 2.102, 10.961], [9.743, 6.881, 11.096], [0.478, 2.586, 10.675], [4.71, 0.838, 9.857], [1.146, 2.639, 12.13], [2.967, 1.622, 5.862], [2.766, 3.223, 5.551], [8.082, 9.222, 8.829], [2.188, 3.916, 7.92], [7.712, 7.803, 9.68], [4.003, 9.819, 13.494], [8.873, 7.211, 5.303], [7.969, 4.474, 8.297], [9.904, 9.843, 5.291], [2.728, 4.519, 6.504], [10.121, 3.384, 14.303], [0.227, 0.651, 5.832], [0.451, 7.987, 6.672], [4.494, 1.259, 5.368], [7.443, 3.32, 12.229], [9.139, 9.934, 9.82], [8.22, 4.287, 9.869], [2.913, 8.397, 9.218], [1.286, 1.548, 9.742], [7.319, 6.238, 11.976], [8.563, 2.838, 5.909], [3.678, 9.894, 11.904], [8.208, 5.837, 5.879], [7.061, 1.956, 9.898], [2.876, 1.287, 7.456], [7.799, 0.402, 13.116], [8.455, 3.114, 7.523], [5.592, 3.574, 5.775], [9.149, 2.126, 19.245], [9.53, 8.482, 6.118], [0.432, 0.506, 7.447], [6.58, 5.996, 5.832], [1.726, 0.815, 5.17], [1.652, 6.254, 12.423], [4.114, 5.325, 6.766], [0.811, 6.047, 8.459], [7.326, 1.817, 5.494], [8.161, 7.289, 11.152], [6.187, 9.809, 11.273], [6.887, 9.644, 12.695], [4.709, 9.932, 10.657], [1.43, 6.865, 7.207], [7.988, 2.943, 10.782], [1.761, 5.754, 6.056], [0.278, 7.172, 12.312], [0.355, 3.961, 9.879], [8.563, 4.352, 5.223], [4.256, 6.005, 12.011], [5.712, 1.647, 7.607], [4.442, 8.752, 9.587], [5.797, 2.002, 6.036], [2.97, 9.008, 14.382], [2.737, 7.598, 7.837], [9.898, 2.016, 5.528], [8.155, 3.056, 22.017], [9.629, 10.055, 23.401], [7.521, 8.568, 16.045], [9.63, 3.055, 23.402], [1.791, 8.305, 22.298], [7.022, 8.34, 20.059], [0.424, 4.803, 23.769], [2.904, 6.555, 22.014], [0.162, 0.888, 13.864], [5.625, 6.557, 21.82], [8.483, 1.306, 23.83], [3.232, 4.805, 23.828], [8.153, 6.558, 22.018], [1.593, 4.777, 20.164], [5.7, 3.106, 19.59], [2.704, 1.344, 18.359], [0.424, 8.306, 23.772], [5.747, 3.198, 14.259], [5.624, 10.055, 21.82], [5.61, 9.902, 19.825], [6.7, 6.848, 17.829], [0.546, 6.551, 19.56], [0.378, 3.054, 21.814], [5.673, 1.305, 23.777], [2.907, 3.055, 22.013], [8.484, 8.307, 23.83], [4.378, 3.054, 23.404], [3.816, 2.939, 19.015], [7.042, 1.306, 22.305], [3.231, 1.306, 23.827], [1.674, 8.164, 20.136], [9.196, 10.144, 17.625], [7.043, 4.806, 22.304], [9.165, 2.152, 16.358], [5.805, 6.574, 19.634], [0.303, 3.022, 19.656], [0.375, 10.054, 21.815], [4.485, 5.671, 18.479], [0.376, 6.556, 21.815], [8.485, 4.808, 23.829], [8.03, 8.45, 18.07], [7.04, 8.307, 22.307], [1.794, 4.804, 22.298], [1.355, 5.081, 15.978], [2.899, 8.517, 18.542], [4.088, 2.588, 15.2], [4.194, 4.269, 16.342], [4.375, 10.055, 23.405], [1.617, 1.516, 20.081], [6.487, 1.294, 20.144], [1.272, 2.669, 17.673], [5.09, 6.167, 16.463], [1.792, 1.306, 22.298], [9.629, 6.556, 23.401], [10.497, 8.408, 15.679], [5.673, 4.804, 23.774], [1.882, 6.832, 17.973], [4.376, 6.554, 23.404], [5.628, 3.054, 21.82], [7.952, 1.427, 17.819], [4.043, 1.294, 16.723], [3.877, 10.392, 19.083], [3.231, 8.305, 23.826], [8.833, 5.317, 16.013], [0.424, 1.306, 23.769], [6.656, 10.119, 18.111], [9.469, 7.422, 18.857], [6.639, 2.898, 17.915], [10.232, 4.019, 16.411], [2.903, 10.056, 22.014], [8.152, 10.056, 22.017], [5.672, 8.305, 23.779], [2.598, 4.648, 17.906], [6.858, 0.958, 15.853], [8.373, 6.97, 14.891], [4.469, 8.118, 19.808], [2.663, 5.01, 10.226], [10.388, 4.697, 18.397], [8.124, 8.573, 12.349], [6.359, 6.035, 14.883], [3.675, 6.417, 15.033], [9.757, 10.298, 11.874], [1.812, 7.046, 15.028], [6.65, 4.802, 20.192], [1.825, 10.053, 17.563], [5.457, 10.006, 16.109], [10.154, 6.63, 13.718], [2.198, 2.612, 14.522], [5.647, 9.164, 13.676], [5.886, 5.014, 12.944], [0.569, 8.736, 12.408], [7.811, 2.296, 14.329], [0.177, 10.377, 16.108], [4.339, 8.168, 16.974]]}, "structure_after_r2SCAN": {"cell_angstrom": [10.5, 10.5, 29.0], "elements": "O O O Si O Si Si Si Si O O O Si O O Si O O Si O Si O O Si O Si O Si O Si O O O O O Si O O Si O Si O O O O O O Si O O O O O O O Si O Si Si Si Si O Si O O O O O Si O O O O Hf O Hf Hf O O O O O O O O O Hf Hf O O O Hf O Hf O O O O Hf O Hf O O O Hf O Hf Hf O O O O Hf Hf Hf O Hf Hf O Hf O O O Hf Hf Hf O O O Hf O Hf O O O O O O O O Hf O O O Gd O Ce O O O O O O Gd Ce O O Ce O O O Gd O Gd Ce O", "tags": "1010011110010111110000110000100011111101010100100001000111101011010101002212212212222111212111222221221121112122122111121111221212211121211112221111111111111111111111", "positions_angstrom": [[2.383, 7.571, 10.485], [8.64, 5.703, 7.45], [2.098, 9.781, 9.096], [5.654, 4.928, 6.64], [6.681, 10.021, 8.75], [6.098, 1.013, 9.011], [0.82, 2.309, 13.756], [2.831, 6.236, 11.303], [1.544, 4.774, 9.131], [6.353, 4.644, 8.087], [8.553, 8.902, 7.332], [4.354, 0.631, 14.17], [1.719, 0.686, 8.431], [9.44, 2.102, 10.948], [9.689, 6.812, 11.07], [0.492, 2.571, 10.689], [4.706, 0.84, 9.856], [1.153, 2.52, 12.151], [2.967, 1.622, 5.862], [2.766, 3.223, 5.551], [8.082, 9.222, 8.829], [2.188, 3.916, 7.92], [7.689, 7.799, 9.65], [4.003, 9.722, 13.472], [8.873, 7.211, 5.303], [7.969, 4.474, 8.297], [9.904, 9.843, 5.291], [2.728, 4.519, 6.504], [10.133, 3.259, 14.32], [0.227, 0.651, 5.832], [0.451, 7.987, 6.672], [4.494, 1.259, 5.368], [7.425, 3.28, 12.208], [9.152, 9.913, 9.815], [8.247, 4.273, 9.861], [2.907, 8.398, 9.216], [1.287, 1.553, 9.731], [7.235, 6.183, 11.886], [8.563, 2.838, 5.909], [3.674, 9.868, 11.892], [8.208, 5.837, 5.879], [7.066, 1.95, 9.888], [2.876, 1.287, 7.456], [7.826, 0.308, 13.15], [8.455, 3.114, 7.523], [5.592, 3.574, 5.775], [9.13, 2.034, 19.199], [9.53, 8.482, 6.118], [0.432, 0.506, 7.447], [6.58, 5.996, 5.832], [1.726, 0.815, 5.17], [1.58, 6.151, 12.369], [4.114, 5.325, 6.766], [0.811, 6.047, 8.459], [7.326, 1.817, 5.494], [8.111, 7.24, 11.108], [6.186, 9.832, 11.277], [6.886, 9.582, 12.683], [4.708, 9.929, 10.646], [1.43, 6.865, 7.207], [8.0, 2.928, 10.766], [1.761, 5.754, 6.056], [0.198, 7.049, 12.312], [0.419, 3.981, 9.954], [8.563, 4.352, 5.223], [4.202, 6.124, 12.056], [5.712, 1.647, 7.607], [4.439, 8.744, 9.582], [5.797, 2.002, 6.036], [2.984, 8.871, 14.337], [2.737, 7.598, 7.837], [9.898, 2.016, 5.528], [8.129, 2.97, 21.947], [9.602, 9.969, 23.332], [7.524, 8.503, 16.032], [9.604, 2.969, 23.332], [1.765, 8.219, 22.229], [6.987, 8.256, 20.005], [0.398, 4.717, 23.699], [2.878, 6.469, 21.944], [0.201, 0.781, 13.907], [5.599, 6.471, 21.75], [8.457, 1.22, 23.76], [3.206, 4.719, 23.758], [8.127, 6.472, 21.948], [1.566, 4.697, 20.096], [5.675, 3.026, 19.554], [2.681, 1.262, 18.332], [0.398, 8.22, 23.702], [5.725, 3.115, 14.228], [5.598, 9.97, 21.751], [5.547, 9.81, 19.777], [6.68, 6.767, 17.778], [0.522, 6.46, 19.508], [0.352, 2.968, 21.744], [5.646, 1.219, 23.707], [2.88, 2.97, 21.944], [8.458, 8.222, 23.761], [4.352, 2.968, 23.334], [3.806, 2.833, 18.959], [7.016, 1.221, 22.236], [3.205, 1.22, 23.757], [1.636, 8.079, 20.077], [9.138, 10.047, 17.67], [7.017, 4.72, 22.234], [9.169, 1.983, 16.375], [5.778, 6.486, 19.592], [0.272, 2.931, 19.622], [0.349, 9.968, 21.745], [4.47, 5.587, 18.439], [0.35, 6.47, 21.745], [8.459, 4.722, 23.759], [7.983, 8.362, 18.086], [7.014, 8.221, 22.237], [1.767, 4.718, 22.229], [1.224, 5.022, 15.943], [2.857, 8.441, 18.517], [4.112, 2.476, 15.19], [4.199, 4.166, 16.292], [4.349, 9.969, 23.335], [1.588, 1.434, 20.031], [6.469, 1.205, 20.052], [1.238, 2.563, 17.634], [5.069, 6.059, 16.451], [1.766, 1.22, 22.228], [9.603, 6.47, 23.332], [10.433, 8.341, 15.659], [5.647, 4.719, 23.704], [1.841, 6.769, 17.921], [4.35, 6.468, 23.334], [5.602, 2.969, 21.75], [7.877, 1.326, 17.835], [4.023, 1.187, 16.71], [3.807, 10.297, 19.072], [3.205, 8.219, 23.756], [8.671, 5.04, 15.938], [0.398, 1.22, 23.7], [6.599, 10.025, 18.075], [9.444, 7.311, 18.768], [6.642, 2.853, 17.892], [10.164, 3.889, 16.414], [2.877, 9.97, 21.944], [8.126, 9.97, 21.948], [5.646, 8.219, 23.709], [2.56, 4.56, 17.84], [6.821, 0.903, 15.864], [8.318, 6.841, 14.947], [4.442, 8.026, 19.743], [2.729, 5.065, 10.178], [10.338, 4.605, 18.362], [8.096, 8.501, 12.307], [6.29, 5.992, 14.849], [3.566, 6.346, 15.167], [9.794, 10.238, 11.88], [1.699, 6.987, 15.017], [6.622, 4.723, 20.135], [1.8, 9.968, 17.491], [5.414, 9.893, 16.094], [10.06, 6.488, 13.705], [2.22, 2.522, 14.541], [5.647, 9.081, 13.651], [5.81, 4.962, 12.895], [0.518, 8.603, 12.488], [7.796, 2.251, 14.32], [0.083, 10.341, 16.15], [4.351, 8.119, 16.973]]}, "run_times": ["melt and quench of 2 cells with the learned potential PET-MAD, 64 runs (166 atoms): 2,301 to 6,951 s each on 4 vCPUs (AMD EPYC, Intel Xeon).", "r²SCAN relaxation in VASP, 128 runs (166 atoms): 1,410 to 22,341 s each on 16 vCPUs (AMD EPYC, Intel Xeon).", "HSE06 single point in VASP, 4 runs (166 atoms): 1,555 to 2,785 s each on 16 vCPUs (AMD EPYC, Intel Xeon)."]}